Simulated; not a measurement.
{"material": "K₀.₅Na₀.₅Nb₀.₂₅Sb₀.₇₅O₃/K₀.₅Na₀.₅TaO₃ on K₀.₅Na₀.₅Nb₀.₂₅Sb₀.₇₅O₃(001)", "family": "junctions of perovskite oxides", "design": {"substrate": "K0.5Na0.5Nb0.25Sb0.75O3", "face": "001", "first": "K0.5Na0.5Nb0.25Sb0.75O3", "second": "K0.5Na0.5TaO3"}, "junction": "K₀.₅Na₀.₅Nb₀.₂₅Sb₀.₇₅O₃/K₀.₅Na₀.₅TaO₃ on K₀.₅Na₀.₅Nb₀.₂₅Sb₀.₇₅O₃(001)", "structure": "perovskite", "substrate": "K₀.₅Na₀.₅Nb₀.₂₅Sb₀.₇₅O₃", "face": "(001)", "method": {"program": "dft", "version": "0.2.0 for most permittivities and relaxations of superlattices", "settings": "PAW at 520 eV. Each layer is relaxed in r²SCAN as a strained bulk crystal. Its band edges are those of a dielectric-dependent hybrid, which is PBE0 with its share of exact exchange set once to the inverse of the layer's electronic permittivity in r²SCAN. r²SCAN adds the shifts from a finer k-mesh and from spin–orbit coupling. The potentials at the atoms of an r²SCAN superlattice line up the two layers, whose middles are held while the interfaces relax, and the barriers are the mean of its two interfaces'."}, "check_against_measurements": {"summary": "The barrier for holes was compared with five measured junctions (Schafranek et al., 2011; Treske et al., 2015; Baniecki et al., 2017; Kim et al., 2019; Hoffmann et al., 2026), which are too few for a verdict. Two of the five are photoemission values that their authors think 0.3 and 0.4 eV too small, and two more junctions were left out since laboratories disagree. Its mean error was 0.58 eV in a value, more than the measured values' mean size of 0.34 eV, and 0.43 eV in a change between two junctions, which beats predicting no change (0.73 eV) only through one of the five. Two barriers calculated as 1.1 eV were measured as 0.16 and 0.30 eV, and one calculated as −0.54 eV as 0.15 eV. HSE06, which hadn't been chosen beforehand, did better on the same five, with 0.37 eV in a value and 0.16 eV in a change. The barrier for electrons did worse than predicting no change, with a mean error of 1.2 eV on six junctions, whose values were derived from valence offsets and gaps, or from tunnelling fits that their authors call underestimates (Kim et al., 2017 and 2019; Cho et al., 2021). Alloys and the gaps are unchecked.", "properties": {"barrier for holes": {"bar": "missed, with too few cases, an error in a change of 0.43 eV, against a bar of 0.35 and 0.73 for predicting no change, and an error in a value of 0.58 eV, against a bar of 0.17", "least_change_taken_as_resolved": "0.75 eV"}}, "failed": {"barrier for electrons": "an error in a change of 0.83 eV, against a bar of 0.13 and 0.27 for predicting no change"}}, "warnings": "An alloy is one small ordered cell, the interfaces are undoped, and the atoms don't vibrate. Whether a layer could be grown, or would relax its strain, separate or take another structure, is untested. Each bulk layer keeps a centre of inversion, so a ferroelectric is calculated unpolarised. The superlattice's free planes can polarise. In five junctions with a titanate, barring their moves in the plane changed the r²SCAN line-up by up to 0.05 eV. Relaxed in the DFT code's r²SCAN, eleven alloys' lattice constants lay from 0.1% below to 0.8% above the interpolated ones, so an alloy's strains can be out by that much. Two B cations in equal amounts are in rock-salt order, whose gap may be far from a random alloy's. The layers share an AO plane at one interface and a BO₂ plane at the other, and the barriers are the mean of the two. Those planes leave no charge even where the cations' valences differ, so any electron gas is left out.", "definitions": "The barrier for electrons is the second layer's conduction edge less the first's, and that for holes is the first's valence edge less the second's. Of the four methods, the last is the result, and the only one that the check against measurements speaks of. The substrate only sets the lattice in the plane. Strain is positive under tension, against a lattice that in an alloy is interpolated linearly between calculated ones.", "barriers_from_the_first_layer_into_the_second_eV": {"r²SCAN": {"electrons": 0.501, "holes": -0.048}, "HSE06": {"electrons": 0.631, "holes": -0.191}, "dielectric-dependent hybrid": {"electrons": 0.555, "holes": -0.373}, "that hybrid with spin–orbit coupling": {"electrons": 0.402, "holes": -0.368}}, "calculated_alignment": "staggered (type II)", "layers": [{"material": "K₀.₅Na₀.₅Nb₀.₂₅Sb₀.₇₅O₃", "is_an_ordered_model_of_an_alloy": true, "strains_along_the_cell_vectors_in_the_plane_percent": [0.0, 0.0], "principal_strains_in_the_plane_percent": [0.0, 0.0], "strain_along_the_growth_percent": 0.69, "mean_bonds_A": {"Nb–O": 1.973, "Sb–O": 1.976}, "mean_B_O_B_angles_degrees": {"in the plane": 166.3, "across the plane": 166.1}, "electronic_permittivity_r2scan": 4.17, "share_of_exact_exchange": 0.24, "orbitals_of_the_edges_r2scan": {"valence": {"O 2p": 0.998}, "conduction": {"O 2s": 0.181, "O 2p": 0.33, "Nb 5s": 0.019, "Nb 4d": 0.013, "Sb 5s": 0.426, "K 4s": 0.013, "Na 3s": 0.012}}, "gap_eV": {"r²SCAN": 2.345, "HSE06": 3.314, "dielectric-dependent hybrid": 3.961, "that hybrid with spin–orbit coupling": 3.968}, "structure_before_relaxing_A": {"symbols": ["O", "O", "O", "O", "O", "O", "O", "O", "O", "O", "O", "O", "Nb", "Sb", "Sb", "Sb", "K", "Na", "K", "Na"], "cell": [[5.53, 0.0, 0.0], [0.0, 5.53, 0.0], [0.0, 0.0, 7.821]], "positions": [[1.24425, 1.52075, -0.195515], [4.00925, 1.24425, 0.195515], [1.52075, 4.28575, -0.195515], [4.28575, 4.00925, 0.195515], [0.276514, 0.0, 1.95525], [2.488486, 2.765, 1.95525], [1.24425, 1.52075, 4.106015], [4.00925, 1.24425, 3.714985], [1.52075, 4.28575, 4.106015], [4.28575, 4.00925, 3.714985], [-0.276514, 0.0, 5.86575], [3.041514, 2.765, 5.86575], [0.0, 0.0, 0.0], [2.765, 2.765, 0.0], [0.0, 0.0, 3.9105], [2.765, 2.765, 3.9105], [2.765, 0.0, 1.95525], [0.0, 2.765, 1.95525], [2.765, 0.0, 5.86575], [0.0, 2.765, 5.86575]]}, "structure_after_relaxing_A": {"symbols": ["O", "O", "O", "O", "O", "O", "O", "O", "O", "O", "O", "O", "Nb", "Sb", "Sb", "Sb", "K", "Na", "K", "Na"], "cell": [[5.53, 0.0, 0.0], [0.0, 5.53, 0.0], [-0.001234, 0.008094, 7.874687]], "positions": [[1.292844, 1.487604, 7.677771], [4.087045, 1.324805, 0.051373], [1.441721, 4.213289, 7.823314], [4.235923, 4.05049, 0.196915], [0.136768, 0.137863, 1.974701], [2.49444, 2.673378, 1.973371], [1.184495, 1.587235, 4.183417], [3.988567, 1.230027, 3.874313], [1.540199, 4.308067, 4.000373], [4.344272, 3.950859, 3.691269], [5.391998, -0.129769, 5.899986], [3.034327, 2.864716, 5.901316], [-0.0, -0.0, -0.0], [2.765, 2.765, 0.0], [-0.000617, 0.004047, 3.937343], [2.764383, 2.769047, 3.937343], [2.779139, -0.037275, 1.949805], [0.032859, 2.718064, 1.972995], [2.749628, 0.045369, 5.924882], [-0.034093, 2.820029, 5.901692]]}}, {"material": "K₀.₅Na₀.₅TaO₃", "is_an_ordered_model_of_an_alloy": true, "strains_along_the_cell_vectors_in_the_plane_percent": [-0.66, -0.66], "principal_strains_in_the_plane_percent": [-0.66, -0.66], "strain_along_the_growth_percent": 1.3, "mean_bonds_A": {"Ta–O": 1.974}, "mean_B_O_B_angles_degrees": {"in the plane": 169.0, "across the plane": 179.9}, "electronic_permittivity_r2scan": 4.77, "share_of_exact_exchange": 0.209, "orbitals_of_the_edges_r2scan": {"valence": {"O 2p": 1.0}, "conduction": {"O 2p": 0.011, "Ta 5d": 0.989}}, "gap_eV": {"r²SCAN": 2.798, "HSE06": 3.754, "dielectric-dependent hybrid": 4.142, "that hybrid with spin–orbit coupling": 4.002}, "structure_before_relaxing_A": {"symbols": ["O", "O", "O", "O", "O", "O", "O", "O", "O", "O", "O", "O", "Ta", "Ta", "Ta", "Ta", "K", "Na", "K", "Na"], "cell": [[5.53, 0.0, 0.0], [0.0, 5.53, 0.0], [0.0, 0.0, 7.904564]], "positions": [[1.24425, 1.52075, -0.197612], [4.00925, 1.24425, 0.197612], [1.52075, 4.28575, -0.197612], [4.28575, 4.00925, 0.197612], [0.276503, 0.0, 1.976141], [2.488497, 2.765, 1.976141], [1.52075, 1.24425, 4.149894], [4.28575, 1.52075, 3.75467], [1.24425, 4.00925, 4.149894], [4.00925, 4.28575, 3.75467], [-0.276503, 0.0, 5.928423], [3.041503, 2.765, 5.928423], [0.0, 0.0, 0.0], [2.765, 2.765, 0.0], [0.0, 0.0, 3.952282], [2.765, 2.765, 3.952282], [2.765, 0.0, 1.976141], [0.0, 2.765, 1.976141], [2.765, 0.0, 5.928423], [0.0, 2.765, 5.928423]]}, "structure_after_relaxing_A": {"symbols": ["O", "O", "O", "O", "O", "O", "O", "O", "O", "O", "O", "O", "Ta", "Ta", "Ta", "Ta", "K", "Na", "K", "Na"], "cell": [[5.53, 0.0, 0.0], [0.0, 5.53, 0.0], [0.0, 1.8e-05, 7.975077]], "positions": [[1.23516, 1.52989, 7.972784], [4.027527, 1.262522, 0.001902], [1.502473, 4.267496, 7.973176], [4.29484, 4.000128, 0.002294], [0.001945, 4e-06, 1.993769], [2.762158, 2.765004, 1.993769], [1.502473, 1.26253, 3.98944], [4.29484, 1.529881, 3.985245], [1.23516, 4.000137, 3.989832], [4.027527, 4.267487, 3.985637], [5.528055, 1.3e-05, 5.981308], [2.767842, 2.765013, 5.981308], [0.0, -0.0, 0.0], [2.765, 2.765, 0.0], [0.0, 9e-06, 3.987539], [2.765, 2.765009, 3.987539], [2.764698, 4e-06, 1.993769], [0.00075, 2.765004, 1.993769], [2.765302, 1.3e-05, 5.981308], [-0.00075, 2.765013, 5.981308]]}}], "superlattice": {"thicknesses_A": {"K₀.₅Na₀.₅Nb₀.₂₅Sb₀.₇₅O₃": 21.7, "K₀.₅Na₀.₅TaO₃": 25.9}, "atoms_held": [1, 3, 6, 8, 11, 14, 17, 20, 23, 26, 29, 31, 34, 36, 39, 42, 45, 48, 51, 53, 56, 59, 63, 66, 70, 73, 76, 79, 82, 85, 89, 92, 95, 98, 102, 105, 108, 111, 115, 118], "structure_before_relaxing_A": {"symbols": ["O", "O", "O", "O", "O", "O", "O", "O", "O", "O", "O", "O", "O", "O", "O", "O", "O", "O", "O", "O", "O", "O", "O", "O", "O", "O", "O", "O", "O", "O", "O", "O", "O", "Nb", "Nb", "Nb", "Sb", "Sb", "Sb", "Sb", "Sb", "Sb", "Sb", "Sb", "K", "K", "K", "Na", "Na", "Na", "K", "K", "Na", "Na", "Na", "O", "O", "O", "O", "O", "O", "O", "O", "O", "O", "O", "O", "O", "O", "O", "O", "O", "O", "O", "O", "O", "O", "O", "O", "O", "O", "O", "O", "O", "O", "O", "O", "O", "O", "O", "O", "O", "O", "O", "Ta", "Ta", "Ta", "Ta", "Ta", "Ta", "Ta", "Ta", "Ta", "Ta", "Ta", "Ta", "Ta", "K", "K", "K", "Na", "Na", "Na", "K", "K", "K", "K", "Na", "Na", "Na"], "cell": [[5.53, 0.0, 0.0], [0.0, 5.53, 0.0], [-0.003394, 0.022317, 47.574389]], "positions": [[1.290684, 1.501827, 47.377474], [1.292844, 1.487604, 7.677771], [1.29161, 1.495698, 15.552458], [4.085811, 1.332899, 7.92606], [4.084577, 1.340993, 15.800747], [1.439561, 4.227512, 47.523017], [1.441721, 4.213289, 7.823314], [1.440487, 4.221383, 15.698001], [4.234689, 4.058584, 8.071602], [4.233455, 4.066678, 15.946289], [0.136768, 0.137863, 1.974701], [0.135534, 0.145957, 9.849388], [0.1343, 0.154051, 17.724075], [2.49444, 2.673378, 1.973371], [2.493206, 2.681472, 9.848058], [2.491972, 2.689566, 17.722745], [1.184495, 1.587235, 4.183417], [1.183261, 1.595329, 12.058104], [1.182027, 1.603423, 19.932791], [3.988567, 1.230027, 3.874313], [3.987333, 1.238121, 11.749], [3.986099, 1.246215, 19.623687], [1.540199, 4.308067, 4.000373], [1.538965, 4.316161, 11.87506], [1.537731, 4.324255, 19.749747], [4.344272, 3.950859, 3.691269], [4.343038, 3.958953, 11.565956], [4.341804, 3.967047, 19.440643], [5.391998, 5.400231, 5.899986], [5.390764, 5.408325, 13.774673], [3.034327, 2.864716, 5.901316], [3.033093, 2.87281, 13.776003], [3.031859, 2.880904, 21.65069], [-0.0, 0.0, 0.0], [5.528766, 0.008094, 7.874687], [5.527532, 0.016188, 15.749374], [2.763766, 2.773094, 7.874687], [2.762532, 2.781188, 15.749374], [5.529383, 0.004047, 3.937343], [5.528149, 0.012141, 11.81203], [5.526915, 0.020235, 19.686717], [2.764383, 2.769047, 3.937343], [2.763149, 2.777141, 11.81203], [2.761915, 2.785235, 19.686717], [2.779139, 5.492725, 1.949805], [2.777905, 5.500819, 9.824492], [2.776671, 5.508913, 17.699179], [0.032859, 2.718064, 1.972995], [0.031625, 2.726158, 9.847682], [0.030391, 2.734252, 17.722369], [2.749628, 0.045369, 5.924882], [2.748394, 0.053463, 13.799569], [5.495907, 2.820029, 5.901692], [5.494673, 2.828123, 13.776379], [5.493439, 2.836217, 21.651066], [1.231766, 1.552135, 23.646865], [1.231766, 1.552153, 31.621942], [1.231766, 1.552171, 39.597019], [4.024134, 1.284785, 23.65106], [4.024134, 1.284803, 31.626137], [4.024134, 1.284821, 39.601214], [4.027527, 1.262522, 0.001902], [1.49908, 4.289741, 23.647257], [1.49908, 4.289759, 31.622334], [1.49908, 4.289777, 39.597411], [4.291446, 4.022391, 23.651452], [4.291446, 4.022409, 31.626529], [4.291446, 4.022427, 39.601606], [4.29484, 4.000128, 0.002294], [-0.001449, 0.022267, 25.642927], [-0.001449, 0.022285, 33.618004], [-0.001449, 0.022303, 41.593081], [2.758764, 2.787267, 25.642927], [2.758764, 2.787285, 33.618004], [2.758764, 2.787303, 41.593081], [1.49908, 1.284793, 27.638598], [1.49908, 1.284811, 35.613675], [1.49908, 1.284829, 43.588752], [4.291446, 1.552144, 27.634403], [4.291446, 1.552162, 35.60948], [4.291446, 1.55218, 43.584557], [1.231766, 4.0224, 27.63899], [1.231767, 4.022418, 35.614067], [1.231766, 4.022436, 43.589144], [4.024134, 4.28975, 27.634795], [4.024134, 4.289768, 35.609872], [4.024134, 4.289786, 43.584949], [5.524662, 0.022258, 21.655389], [5.524662, 0.022276, 29.630466], [5.524662, 0.022294, 37.605543], [5.524662, 0.022312, 45.58062], [2.764448, 2.787276, 29.630466], [2.764448, 2.787294, 37.605543], [2.764448, 2.787312, 45.58062], [5.526606, 0.022263, 23.649158], [5.526607, 0.022281, 31.624235], [5.526607, 0.022299, 39.599312], [2.761606, 2.787263, 23.649158], [2.761606, 2.787281, 31.624235], [2.761606, 2.787299, 39.599312], [2.765, 2.765, -0.0], [5.526607, 0.022272, 27.636697], [5.526606, 0.02229, 35.611774], [5.526607, 0.022308, 43.586851], [2.761606, 2.787272, 27.636697], [2.761607, 2.78729, 35.611774], [2.761607, 2.787308, 43.586851], [2.761304, 0.022267, 25.642927], [2.761304, 0.022285, 33.618004], [2.761304, 0.022303, 41.593081], [5.527357, 2.787267, 25.642927], [5.527357, 2.787285, 33.618004], [-0.002644, 2.787303, 41.593081], [2.761908, 0.022258, 21.655389], [2.761909, 0.022276, 29.630466], [2.761908, 0.022294, 37.605543], [2.761908, 0.022312, 45.58062], [5.525857, 2.787276, 29.630466], [5.525857, 2.787294, 37.605543], [5.525857, 2.787312, 45.58062]]}, "structure_after_relaxing_A": {"symbols": ["O", "O", "O", "O", "O", "O", "O", "O", "O", "O", "O", "O", "O", "O", "O", "O", "O", "O", "O", "O", "O", "O", "O", "O", "O", "O", "O", "O", "O", "O", "O", "O", "O", "Nb", "Nb", "Nb", "Sb", "Sb", "Sb", "Sb", "Sb", "Sb", "Sb", "Sb", "K", "K", "K", "Na", "Na", "Na", "K", "K", "Na", "Na", "Na", "O", "O", "O", "O", "O", "O", "O", "O", "O", "O", "O", "O", "O", "O", "O", "O", "O", "O", "O", "O", "O", "O", "O", "O", "O", "O", "O", "O", "O", "O", "O", "O", "O", "O", "O", "O", "O", "O", "O", "Ta", "Ta", "Ta", "Ta", "Ta", "Ta", "Ta", "Ta", "Ta", "Ta", "Ta", "Ta", "Ta", "K", "K", "K", "Na", "Na", "Na", "K", "K", "K", "K", "Na", "Na", "Na"], "cell": [[5.53, 0.0, 0.0], [0.0, 5.53, 0.0], [-0.003394, 0.022317, 47.574389]], "positions": [[1.245947, 1.537366, 47.428661], [1.292844, 1.487604, 7.677771], [1.293732, 1.495623, 15.563014], [4.085811, 1.332899, 7.92606], [4.085952, 1.339787, 15.795645], [1.476131, 4.272993, 47.529675], [1.441721, 4.213289, 7.823314], [1.443483, 4.221773, 15.706259], [4.234689, 4.058584, 8.071602], [4.236354, 4.065586, 15.943063], [0.103951, 0.129878, 1.971012], [0.135534, 0.145957, 9.849388], [0.115797, 0.147706, 17.730063], [2.603521, 2.693737, 1.970237], [2.493206, 2.681472, 9.848058], [2.520137, 2.690504, 17.725939], [1.178962, 1.596436, 4.152073], [1.183261, 1.595329, 12.058104], [1.167248, 1.613999, 19.90651], [3.982439, 1.219964, 3.895545], [3.987333, 1.238121, 11.749], [3.977534, 1.237809, 19.663504], [1.549632, 4.313575, 3.974033], [1.538965, 4.316161, 11.87506], [1.547789, 4.336274, 19.732077], [4.358147, 3.942382, 3.716199], [4.343038, 3.958953, 11.565956], [4.352157, 3.955942, 19.492276], [5.404695, 5.402789, 5.899879], [5.390764, 5.408325, 13.774673], [3.021455, 2.865714, 5.903752], [3.033093, 2.87281, 13.776003], [2.913847, 2.855851, 21.664215], [0.005613, 0.006914, -0.018069], [5.528766, 0.008094, 7.874687], [5.527195, 0.015842, 15.7531], [2.763766, 2.773094, 7.874687], [2.765752, 2.781341, 15.748946], [5.530384, 0.003719, 3.935288], [5.528149, 0.012141, 11.81203], [5.528325, 0.020623, 19.699039], [2.770797, 2.769142, 3.941994], [2.763149, 2.777141, 11.81203], [2.75799, 2.784389, 19.690494], [2.79032, 5.496848, 1.940983], [2.777905, 5.500819, 9.824492], [2.780083, 5.513038, 17.703869], [0.03393, 2.725445, 1.974842], [0.031625, 2.726158, 9.847682], [0.039488, 2.739837, 17.73593], [2.74829, 0.042275, 5.924868], [2.748394, 0.053463, 13.799569], [5.493444, 2.817849, 5.896702], [5.494673, 2.828123, 13.776379], [5.491894, 2.829005, 21.656242], [1.26314, 1.524244, 23.556481], [1.231766, 1.552153, 31.621942], [1.229596, 1.554645, 39.582746], [4.053257, 1.30639, 23.678895], [4.024134, 1.284803, 31.626137], [4.023807, 1.287228, 39.600659], [4.042581, 1.282025, -0.014537], [1.482627, 4.266081, 23.65408], [1.49908, 4.289759, 31.622334], [1.497742, 4.291034, 39.594031], [4.276426, 4.040843, 23.77301], [4.291446, 4.022409, 31.626529], [4.288249, 4.025874, 39.611816], [4.27215, 4.02042, 0.090507], [0.042148, 0.074798, 25.642243], [-0.001449, 0.022285, 33.618004], [0.016924, 0.037268, 41.588447], [2.697122, 2.753889, 25.640651], [2.758764, 2.787285, 33.618004], [2.736675, 2.774701, 41.59009], [1.497918, 1.286224, 27.672484], [1.49908, 1.284811, 35.613675], [1.490157, 1.295528, 43.624878], [4.285219, 1.548275, 27.628717], [4.291446, 1.552162, 35.60948], [4.28659, 1.545919, 43.571724], [1.23529, 4.028453, 27.641851], [1.231767, 4.022418, 35.614067], [1.240284, 4.029199, 43.5905], [4.032322, 4.281909, 27.600641], [4.024134, 4.289768, 35.609872], [4.027851, 4.287389, 43.53468], [5.432334, -0.101516, 21.667188], [5.514065, 0.015902, 29.62962], [5.524662, 0.022294, 37.605543], [5.475685, -0.035311, 45.569654], [2.775117, 2.795832, 29.629086], [2.764448, 2.787294, 37.605543], [2.837595, 2.825631, 45.57452], [5.52107, 0.019437, 23.65583], [5.526607, 0.022281, 31.624235], [5.526957, 0.024698, 39.597075], [2.765339, 2.792898, 23.651549], [2.761606, 2.787281, 31.624235], [2.759102, 2.787776, 39.598113], [2.761238, 2.763337, -0.013553], [5.529354, 0.025636, 27.635851], [5.526606, 0.02229, 35.611774], [5.524795, 0.02098, 43.579807], [2.757814, 2.785308, 27.634433], [2.761607, 2.78729, 35.611774], [2.765669, 2.790766, 43.582404], [2.765208, 0.019279, 25.642502], [2.761304, 0.022285, 33.618004], [2.759324, 0.026245, 41.589925], [5.537674, 2.775047, 25.637176], [5.527357, 2.787285, 33.618004], [0.000209, 2.787633, 41.589742], [2.738414, 0.054947, 21.692708], [2.76482, 0.019004, 29.62899], [2.761908, 0.022294, 37.605543], [2.758618, 0.02702, 45.572894], [5.523366, 2.788386, 29.627758], [5.525857, 2.787294, 37.605543], [5.511026, 2.806164, 45.581702]]}}, "run_times": ["r²SCAN relaxation of a strained layer in the DFT code, 4 runs (20 atoms): 26 to 121 s each on 16 vCPUs (AMD EPYC, Intel Xeon).", "r²SCAN bands and permittivity of a strained layer in the DFT code, 2 runs (20 atoms): 92 to 275 s each on 16 vCPUs (Intel Xeon).", "r²SCAN, HSE06, dielectric-dependent hybrid and spin–orbit levels of a strained layer in the DFT code, 2 runs (20 atoms): 196 to 449 s each on 16 vCPUs (Intel Xeon).", "r²SCAN relaxation of the superlattice (120 atoms): 223 s on 16 vCPUs (Intel Xeon)."]}